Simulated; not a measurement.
{"formula": "Bi2MgO5", "space_group": "P2_1/c", "property": "band gap under pressure", "method": {"name": "r²SCAN, from cells of slightly less and more volume with the shape and atoms relaxed, at 0 K", "program": "dft", "known_error": "In our tests of r²SCAN on nine mostly stiff crystals without moments, the gap's dE/d ln V was on average 1.0 eV from the measured one and its dE/dP 7 meV per GPa, though a soft crystal's error per GPa can be many times that."}, "notes": ["The slopes leave out spin–orbit coupling, which can change them.", "The remaining notes are on the crystal's structure and ground state.", "The gap in r²SCAN is typically 20 to 30% too narrow, by our tests."], "caution": "Some of these results are doubtful; see the notes after them.", "values": {"gap_slope_with_pressure_meV_per_GPa": null, "gap_slope_with_log_volume_eV": null, "least_direct_gap_slope_with_log_volume_eV": null, "hydrostatic_bulk_modulus_GPa": 63.9}, "structure": {"cell": {"a": 5.355, "b": 11.277, "c": 8.261, "beta": 110.1}, "sites": [["Bi", "4e", 0.0388, 0.1382, 0.1122], ["Bi", "4e", 0.2299, 0.5864, 0.9639], ["Mg", "4e", 0.4158, 0.0936, 0.8558], ["O", "4e", -0.0151, 0.5795, 0.1239], ["O", "4e", 0.0473, 0.1652, 0.745], ["O", "4e", 0.253, -0.0108, 0.9885], ["O", "4e", 0.3524, 0.7414, 0.5371], ["O", "4e", 0.4906, 0.5181, 0.8388]], "relaxed_in": "r²SCAN", "starting_structure": "a calculated one from the Alexandria database"}, "ground_state": {"method": "r²SCAN", "program": "dft", "energy_above_hull_meV_per_atom": 97, "band_gap_eV": 1.32, "band_gap_with_spin_orbit_eV": 1.31, "magnetic_order": "none"}, "notes_on_the_results": {"notes": ["With 2% less and more volume (steps of 0.02 in ln V), and the shape and atoms relaxed, the pressure changes by +1.37 and −1.19 GPa, which is a bulk modulus of 63.9 GPa. Each 1% of volume changes a by 0.23%, b by 0.09% and c by 0.84%, and the angles too.", "The r²SCAN gap changes by +61 meV when squeezed and by −91 meV when stretched. Those make no single slope. The squeezed side alone gives a dE/d ln V of −3.03 eV and the stretched side −4.53, and neither counts as a result.", "The least direct gap changes by +76 meV when squeezed and by −87 meV when stretched. Those make no single slope. The squeezed side alone gives a dE/d ln V of −3.80 eV and the stretched side −4.35, and neither counts as a result.", "The remaining notes are on the crystal's structure and ground state.", "Another structure of this formula, one from the Materials Project in space group Pbca, lies 63 meV per atom below the crystal."]}, "run_times": {"this_property": ["r²SCAN relaxation in a fixed cell, 9 runs (32 atoms, 108 k-points): from 46 s (4 steps) to 2.8 min (7 steps) on 16 vCPUs (Intel Xeon), summing to 13 min.", "r²SCAN single point with band energies, 3 runs (32 atoms, 24 k-points, bands at 38 k-points): 15 to 29 s each on 16 vCPUs (Intel Xeon), summing to 60 s.", "Together these used 3.8 vCPU-hours."]}}